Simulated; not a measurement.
{"formula": "CaBi2FeO6", "space_group": "R3", "property": "electric field gradients and quadrupole couplings", "method": {"name": "r²SCAN+U (U = 2.5 eV on Fe)", "program": "dft", "known_error": "In our tests on 74 crystals, none a known magnet or with a U, 83 quadrupole couplings lay typically 10% from the measured ones, but small ones can be far off, and in four salts with nearly degenerate d orbitals Fe's Mössbauer splittings were mostly 1.6 to 3 times too large."}, "notes": ["The gradients are for atoms at rest. Vzz is the tensor's principal value of largest size. A coupling is the size of eQVzz/h, for the isotope's tabulated quadrupole moment Q (Stone, IAEA, INDC(NDS)-0833, 2021, and for Bi arXiv:2503.19488). A site's number counts its element's sites in the structure's order. The gradients are calculated with harder PAW data than usual, which can change the gradients at elements other than Bi by about a tenth.", "Spin–orbit coupling is left out, which can move the gradients at and beside Bi. In our tests it moved some heavy elements' by next to nothing, and Bi's in Bi₂Se₃ by over half.", "The remaining notes are on the crystal's structure and ground state.", "In our tests on oxides, the gap in r²SCAN with a U missed measured ones by 0.5 eV on average, and was about as often too wide as too narrow.", "r²SCAN+U can choose the wrong magnetic order, or give one to a crystal that really has none."], "caution": "Some of these results are doubtful; see the notes after them.", "structure": {"cell": {"a": 5.705, "c": 14.841}, "sites": [["Ca", "3a", 0, 0, 0], ["Bi", "3a", 0, 0, 0.2153], ["Bi", "3a", 0, 0, 0.7224], ["Fe", "3a", 0, 0, 0.5083], ["O", "9b", 0.0001, 0.7266, 0.6071], ["O", "9b", 0.0075, 0.4047, 0.7811]], "relaxed_in": "r²SCAN+U (U = 2.5 eV on Fe)", "starting_structure": "a calculated one from the Alexandria database"}, "values": {"sites": {"Ca": {"Vzz_1e21_V_per_m2": 1.95, "asymmetry": 0.08, "isotope": "43Ca", "quadrupole_coupling_size_MHz": 1.93, "highest_NQR_line_MHz": 0.413}, "Bi1": {"Vzz_1e21_V_per_m2": -3.54, "asymmetry": 0.5, "Vzz_axis": "at 14° to its shortest bond (to O)", "isotope": "209Bi", "quadrupole_coupling_size_MHz": 36.1, "highest_NQR_line_MHz": 5.9}, "Bi2": {"Vzz_1e21_V_per_m2": -15.8, "asymmetry": 0.14, "Vzz_axis": "at 39° to its shortest bond (to O)", "isotope": "209Bi", "quadrupole_coupling_size_MHz": 161, "highest_NQR_line_MHz": 26.8}, "Fe": {"Vzz_1e21_V_per_m2": 2.16, "asymmetry": 0.39}, "O1": {"Vzz_1e21_V_per_m2": 7.19, "asymmetry": 0.5, "isotope": "17O", "quadrupole_coupling_size_MHz": 4.45, "highest_NQR_line_MHz": 1.28}, "O2": {"Vzz_1e21_V_per_m2": -4.81, "asymmetry": 0.94, "isotope": "17O", "quadrupole_coupling_size_MHz": 2.98, "highest_NQR_line_MHz": 0.795}}}, "ground_state": {"method": "r²SCAN+U", "program": "dft", "energy_above_hull_meV_per_atom": 86, "magnetic_order": "antiferromagnetic", "kind_of_order_is_decided_in_this_method": false}, "notes_on_the_results": {"notes": ["By Löwdin's projections, Bi1's p orbital along the axis of Vzz holds 0.56 electrons, and the two across it 0.56 each on average; Bi2's p orbital along the axis of Vzz holds 0.58 electrons, and the two across it 0.53 each on average. These counts move charge from anions to cations, so they compare only between sites with like neighbours, and to about 0.03 electron. In our tests an imbalance of under 0.2 electron followed the gradient poorly.", "The gradients are those of the magnetic state, whose order, uneven filling of the orbitals or slight distortion can give a site a gradient or an asymmetry that the structure's symmetry forbids. Where it makes a site's atoms differ, the largest is given. Vzz runs from +6.43 to +7.19 at O1 and from −4.81 to +4.43 at O2. An NQR line leaves out the hyperfine field of that order, which would split it.", "Where the asymmetry is near 1, Vzz's sign and axis say little.", "The remaining notes are on the crystal's structure and ground state.", "The magnetic order is undecided, since the states that were compared may fill their orbitals differently.", "In its magnetic order, a distortion strains the crystal by up to 0.4% and shifts atoms by up to 0.03 Å, which is averaged out in the structure that is given.", "The electrons with a U may settle in several states, and this is the lowest that a search found in this cell."]}, "run_times": {"this_property": ["r²SCAN+U single point with electric field gradients (20 atoms, 168 k-points, spin-polarised, 800 eV cutoff): 92 s on 16 vCPUs (AMD EPYC).", "r²SCAN+U single point (20 atoms, 168 k-points, spin-polarised): 1.8 min on 16 vCPUs (AMD EPYC).", "Together these used 53 vCPU-minutes."]}}